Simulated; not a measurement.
{"formula": "TiPd5Si", "space_group": "P4/mmm", "property": "relaxed structure and formation energy", "method": {"name": "r²SCAN", "program": "dft", "known_error": "On alloys and other crystals with few anions or none in our tests, it missed measured formation enthalpies by 0.05 eV per atom and volumes by 1.5% on average. Its competing phases and elements may have used any of our builds. Put on one zero, their energies agreed within 0.13 meV per atom in nine of ten, but about one magnetic run in fifty ended in another state."}, "notes": ["A learned potential took the relaxation's first steps, and DFT finished it. No distortion of lower symmetry was looked for, except any that an order of spins or orbitals brings, so the crystal may be unstable against one.", "The hull is built from a list of measured and predicted phases of these elements, in the same method. Most of those were relaxed by a learned potential and then loosely by DFT, which in a few left the potential's cell as it was.", "In our tests the cohesive energies of 22 transition metals missed by 0.4 eV per atom on average, and a compound carries its elements' errors in proportion.", "The states at the Fermi level are averaged over about 0.1 eV.", "A label such as Pd1 counts that element's sites, in the structure's order.", "The formation energy is relative to ω-Ti (lower in r²SCAN than its usual form), fcc Pd (ferromagnetic in r²SCAN, unlike the real metal; the moments lower that metal by about 10 meV per Pd atom) and diamond Si.", "Our list of phases has no other structure of this formula, so none was compared."], "caution": "Some of these results are doubtful; see the notes after them.", "values": {"formation_energy_eV_per_atom": -0.694, "energy_above_hull_meV_per_atom": 0, "cohesive_energy_eV_per_atom": 4.96, "band_gap_eV": 0.0, "states_at_fermi_level_per_eV_per_atom": 0.28, "unenhanced_sommerfeld_coefficient_mJ_per_K2_per_mol_of_atoms": 0.65, "density_g_per_cm3": 9.66, "volume_Å3_per_atom": 14.93, "magnetic_order": "antiferromagnetic", "kind_of_order_is_decided_in_this_method": false, "net_moment_μB_per_formula_unit": 0.0, "dimensions_of_bonding": 3, "is_polar": false, "nearest_neighbours_Å": {"Pd–Si": 2.44, "Pd–Pd": 2.76, "Ti–Pd": 2.76}, "neighbours": {"Ti": "12 Pd (8 at 2.76 and 4 at 2.78 Å) [cuboctahedron]", "Pd1": "8 Pd at 2.76 Å and 4 Ti at 2.78 Å [cuboctahedron]", "Pd2": "2 Si at 2.44 Å (107° apart), 2 Ti at 2.76 Å and 7 Pd (2 at 2.76, 4 at 2.78 and 1 at 2.90 Å)", "Si": "8 Pd at 2.44 Å [cube]"}, "shortest_distances_of_other_pairs_Å": {"Ti–Ti": 3.93, "Si–Si": 3.93}, "lowest_mixture_of_other_formulas": [{"formula": "TiPd3", "space_group": "P6_3/mmc", "share_of_atoms": 0.571, "formation_energy_eV_per_atom": -0.658, "structure_is_from": "the Materials Project"}, {"formula": "Pd2Si", "space_group": "P-62m", "share_of_atoms": 0.429, "formation_energy_eV_per_atom": -0.683, "structure_is_from": "the Materials Project"}], "energy_above_that_mixture_meV_per_atom": -25}, "structure": {"cell": {"a": 3.927, "c": 6.777}, "sites": [["Ti", "1a", 0, 0, 0], ["Pd", "1c", 0.5, 0.5, 0], ["Pd", "4i", 0, 0.5, 0.2861], ["Si", "1d", 0.5, 0.5, 0.5]], "relaxed_in": "r²SCAN", "before_relaxation": {"source": "a calculated one from the Alexandria database", "space_group": "P4/mmm", "cell": {"a": 3.965, "c": 6.825}, "sites": [["Ti", "1a", 0, 0, 0], ["Pd", "1c", 0.5, 0.5, 0], ["Pd", "4i", 0, 0.5, 0.2856], ["Si", "1d", 0.5, 0.5, 0.5]]}}, "notes_on_the_results": {"notes": ["The relaxed crystal is itself among the listed phases, one from Alexandria.", "The magnetic order is undecided, since the lowest states are too close to rank with confidence. DFT often gives a metal weak moments that the real one lacks, so this one's may not be real.", "Its electrons could fill whole bands, but these overlap the next by at least 0.70 eV."]}, "run_times": {"relaxation_and_ground_state": ["The learned potential PET-MAD, first guess at the structure, which DFT may not use (7 atoms): 12 s on 4 vCPUs (Intel Xeon).", "r²SCAN single point, 18 runs: from 4 s (7 atoms, 96 k-points, spin-polarised) to 35 s (14 atoms, 512 k-points, spin-polarised) on 4 vCPUs, summing to 4.0 min.", "r²SCAN single point (14 atoms, 192 k-points, spin-polarised, light settings): 14 s on 16 vCPUs (AMD EPYC).", "r²SCAN relaxation, 4 runs (spin-polarised): from 27 s (7 atoms, 384 k-points, 6 steps) to 73 s (14 atoms, 512 k-points, 4 steps) on 4 vCPUs, summing to 2.8 min.", "r²SCAN single point with band energies, 4 runs (14 atoms, 512 k-points, spin-polarised): from 49 s (bands at 38 k-points) to 2.6 min (bands at 355 k-points) on 4 vCPUs (Intel Xeon), summing to 6.3 min.", "Together these used 57 vCPU-minutes."]}}